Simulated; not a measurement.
{"formula": "Y8Sn3AsTe4", "space_group": "R-3m", "property": "plasma frequency and Fermi velocity", "method": {"name": "r²SCAN+rVV10", "program": "The DFT code and BoltzTraP2 26.3.1", "known_error": "In our tests on 28 metals, its plasma frequencies missed the measured ones by 13% in the median and were mostly too high, most of all in the magnets Fe and FeSn, at 1.7 and 2.6 times the measured."}, "notes": ["BoltzTraP2 interpolated the bands from 55 irreducible k-points. The sums over the Fermi surface are at 300 K, without spin–orbit coupling. The plasma frequency is Drude's, unscreened. All electrons are taken to have one mean free path λ, which isn't calculated. Correlations that make electrons heavier are left out."], "structure": {"cell": {"a": 8.675, "c": 21.402}, "sites": [["Y", "6c", 0, 0, 0.2456], ["Y", "18h", 0.1637, 0.8363, 0.5764], ["Sn", "9d", 0.5, 0, 0.5], ["As", "3b", 0, 0, 0.5], ["Te", "3a", 0, 0, 0], ["Te", "9e", 0.5, 0, 0]], "relaxed_in": "r²SCAN+rVV10", "starting_structure": "a calculated one from the Alexandria database"}, "values": {"plasma_frequency_eV": 2.67, "rms_fermi_velocity_1e5_m_per_s": 6.3, "resistivity_times_mean_free_path_1e-16_ohm_m2": 44.3, "lowest_plasma_frequency_eV": 2.62, "highest_plasma_frequency_eV": 2.69, "resistivity_times_mean_free_path_along_best_axis_1e-16_ohm_m2": 43.4, "resistivity_times_mean_free_path_along_worst_axis_1e-16_ohm_m2": 46.2}, "ground_state": {"method": "r²SCAN+rVV10", "program": "dft", "energy_above_hull_meV_per_atom": 11, "magnetic_order": "none"}, "notes_on_the_results": {"notes": ["The plasma frequency is 2.69 eV in the ab plane and 2.62 along c, with a root mean square of 2.67. On their own k-mesh, these sums have 0.20 states per eV and atom at the Fermi level.", "The resistivity times λ is 43.4 × 10⁻¹⁶ Ω m² in the ab plane and 46.2 along c, with a harmonic mean of 44.3."]}, "run_times": {"this_property": ["r²SCAN+rVV10 single point with band energies, 3 runs (16 atoms, 5×5×5 k-mesh): from 11 s (bands at 28 k-points) to 42 s (bands at 320 k-points) on 16 vCPUs, summing to 66 s.", "BoltzTraP2, band interpolation and Boltzmann transport, 2 runs (16 atoms, 5 bands): 4 s (28 irreducible k-points) and 4 s (55 irreducible k-points) on 4 vCPUs (AMD EPYC).", "Together these used 18 vCPU-minutes."]}}